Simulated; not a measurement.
{"formula": "La3Pd4Al4", "space_group": "I-43m", "property": "optical response and colour of a metal", "method": {"name": "r²SCAN", "program": "dft", "known_error": "In our tests on 21 metals, its reflectance near 633 nm missed the measured one by 4 percentage points in the median, but by 19 to 28 in copper, TiN and AuAl₂, and in an earlier test by 38 in VN."}, "notes": ["The spectrum is that of independent particles, without local fields or spin–orbit coupling. The free electrons' damping isn't calculated, but taken as 0.1 eV. The transitions between bands are smeared by 0.1 eV, and their lifetimes, which would smooth peaks and dips, are left out.", "A reflectance is a flat surface's at normal incidence, and the colour is that of its mirror reflection in daylight. They and ε are means over polarisations. The film is free-standing and has that mean ε, and the sunlight is AM1.5G. The sphere is far smaller than the wavelength, and a value for a range is a mean over photon energy. The dip is the lowest clear local minimum from 390 to 750 nm, and its place is only rough.", "r²SCAN misplaces the f levels of La, so the transitions from or to them are unreliable.", "The lowest plasmon is taken as the first energy at which ε₁ rises through zero with an ε₂ under 2, or under 5 if that zero is sharp. The strongest peak of energy loss can lie far higher. Over 8 eV ε₁ often grazes zero, so the plasmon can be many eV wide, and another zero could have counted. Its energy hasn't been tested against measurement."], "caution": "The crystal's structure or ground state is in some doubt; see the notes after the results.", "structure": {"cell": {"a": 7.822}, "sites": [["La", "6b", 0, 0.5, 0.5], ["Pd", "8c", 0.1905, 0.1905, 0.1905], ["Al", "8c", 0.3721, 0.3721, 0.3721]], "relaxed_in": "r²SCAN", "starting_structure": "a calculated one from the Alexandria database"}, "values": {"unscreened_plasma_energy_of_free_electrons_eV": 2.61, "lowest_plasmon_eV": 11.27, "interband_onset_eV": null, "reflectance_percent": {"450 nm": 47, "550 nm": 53, "633 nm": 57, "650 nm": 57}, "permittivity_at_633_nm": {"ε1": -4.4, "ε2": 18}, "dip_in_reflectance": {"wavelength_nm": 400, "reflectance_percent": 39}, "interband_ε2": {"0.5 eV": 98, "0.75 eV": 43, "1 eV": 29, "1.25 eV": 23, "1.5 eV": 21, "2 eV": 17, "3 eV": 8.5, "5 eV": 7.1}, "plasmonic_quality_−ε1/ε2_at_633_nm": 0.24, "colour_CIELAB": {"L*": 78, "a*": 1, "b*": 7, "C*": 7}, "sunlight_absorbed_by_an_opaque_piece_percent": 43, "daylight_through_a_10_nm_film_percent": 30, "absorption_of_a_small_sphere_in_water_um2_per_um3": {"400 to 700 nm": 21, "700 to 1350 nm": 6.1}, "mean_interband_ε2_from_800_to_2500_nm": 38}, "ground_state": {"method": "r²SCAN", "program": "dft", "energy_above_hull_meV_per_atom": 89, "magnetic_order": "none"}, "notes_on_the_results": {"notes": ["The mean ε₁ first rises through zero at 1.50 eV, but with an ε₂ of 21 that is too damped to count as a plasmon. The lowest zero that is sharp, or has little loss, is the plasmon at 11.27 eV.", "The mean ε₂ of the transitions between bands is already over 1 at 0.3 eV, the lowest energy that is looked at, so no onset is given. A clear window, in which it stays under 1 just above the plasmon, is looked for only where the plasmon lies under 5 eV.", "Between 0.5 and 5 eV, a small sphere of it in water absorbs with its most prominent peak at 2.96 eV, where its cross-section for each volume is 33 μm² per μm³ and ε is −0.94 + 8.8i. By 5 eV that cross-section has risen further, to 65. The sphere's plasmon needs ε₁ near −3.5 and a small ε₂.", "The remaining notes are on the crystal's structure and ground state.", "The crystal lies 89 meV per atom above another structure of this formula, one from Alexandria in space group Immm."]}, "run_times": {"this_property": ["r²SCAN single point with independent-particle optics (11 atoms, 7×7×7 k-mesh, 183 bands, k·p interpolation between the k-points): 47 s on 4 vCPUs (AMD EPYC)."]}}